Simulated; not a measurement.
{"step": "N2* → 2 N*", "face": "Ir(100)", "about": "Part of a network of reactions for the thermal atomic layer deposition of Ir on itself. The slab was cut from the crystal at rev-vdW-DF2's lattice (a = 3.859 Å), and is 7.7 Å thick, with its lowest 60% of atoms held. In rev-vdW-DF2 its surface energy is 22% above that of the lowest face that was tried, (111). In rev-vdW-DF2's tests of this slab with Cl, CO and an adatom, a finer k-mesh than the energies' moved an energy of adsorption by up to 0.009 eV (0.5%), a wider cell (where the site was the same) by 0.02 eV (0.9%), and more held layers by 0.06 eV (3.3%), where the percentages are of those energies' mean size. This face is as it was cut. A real clean Ir(100) takes on a denser, nearly hexagonal top layer, which many adsorbates undo, and which wasn't calculated.", "method": "Plane-wave PAW DFT in our DFT code. rev-vdW-DF2 made the structures and vibrations, from starts that learned potentials proposed, and r²SCAN+rVV10, optB88-vdW and RPBE are single points on those structures. optB88-vdW is close kin to rev-vdW-DF2, so their agreement shows little, and RPBE has no dispersion, so it binds large fragments too weakly. A star marks what is adsorbed. Each fragment is alone in its cell on a clean face, where a film that grows is crowded and rough. Energies are electronic, with no zero-point energy unless they say so. The slab is Ir80, with its lowest 48 atoms held, in a cell of 1.19 nm² by 22.5 Å, with a dipole correction. Its k-mesh is 2×2 shifted for structures and 3×3 shifted for energies, which are extrapolated from a Gaussian smearing of 0.2 eV. Each energy had a search for lower electronic states. rev-vdW-DF2's also tested for a magnet, and the other methods have spin only where it found one. Wavenumbers are with the slab held still, so by the reduced mass the stretch of a bond to one of its atoms is too low, by up to about half where that atom is much the lighter. Reactants and products are each at their lowest found, and apart, from runs that aren't among those timed here. Free molecules and solids were relaxed in rev-vdW-DF2 too, in cells and meshes of their own, and each method has one cutoff for them and the slab. Atoms count as bonded within 1.22 times the sum of their covalent radii plus 0.1 Å, and hollows of different stacking aren't told apart.", "search": "The learned potential PET-MAD began 18 scans and 40 guesses with the bonds half made, and refined the lowest, which it also tried at 24 other places. Another learned potential climbed from 32 copies of the lowest tops. DFT tried 1 of the lowest paths, and a lower one may exist. Moves between sites and conformers are taken to be faster than the step. One calculator jumped between all these structures, which is the likely cause of any warning on its trajectory's energy.", "known_errors": ["Against 15 barriers of small molecules on Ru, Rh, Ir and NiAl, derived from measurements (three are those of functionals that match molecular beams, one of them RPBE), the mean absolute error was 0.41 eV (46% of the mean size) in rev-vdW-DF2, 0.50 (55%) in r²SCAN+rVV10, 0.35 (39%) in optB88-vdW and 0.16 (18%) in RPBE. On average rev-vdW-DF2 put the 7 from the gas 0.56 eV (77%) too low, the 5 splittings on the surface 0.29 eV (31%) too low and the 3 recombinations 0.28 eV (22%) too high. In rev-vdW-DF2, 29 differences between them of over 0.2 eV (0.87 on average) were 58% off, and 86% had the right sign. So rev-vdW-DF2 missed our pass mark (0.2 eV and 25%, with differences under 50% off and 85% right in sign). RPBE met it. Trends between faces are barely tested. No measured case had a halogen, a precursor or a large ligand, or was on Mo or a silicide.", "A random 162 steps were searched again on PET-MAD alone, about three times as hard and from another seed. In rev-vdW-DF2 its top was over 0.1 eV lower (about 14% of a typical barrier) in 24, and that much higher in 11. Only 10 of the lower ones were converged saddles that lead to the products, and those were at most 0.5 eV lower.", "As a test of the program alone, VASP made r²SCAN+rVV10 single points on the same structures for 1099 steps of smaller fragments without spin. Its barriers differed from our DFT code's by a mean 0.004 eV (0.6% of their mean size), and by at most 0.03."], "outcome": "The top is a saddle that was converged on DFT's forces, with a negative curvature along its mode. DFT relaxations from its two sides gave the structures before and after it. Those could stop at 0.05 eV/Å, so either may be a shelf and no true minimum.", "top_above_the_reactants_eV": {"rev-vdW-DF2": 1.15, "r²SCAN+rVV10": 1.22, "optB88-vdW": 1.21, "RPBE": 1.52, "range": "0.37 eV, 29% of their mean size (0.07 eV without RPBE)"}, "top_above_the_free_molecule_eV": {"rev-vdW-DF2": 0.45, "r²SCAN+rVV10": 0.4, "optB88-vdW": 0.52, "RPBE": 1.25, "range": "0.85 eV, 130% of their mean size (0.12 eV without RPBE)", "signs": "agree"}, "reaction_energy_eV": {"rev-vdW-DF2": 0.29, "r²SCAN+rVV10": 0.26, "optB88-vdW": 0.44, "RPBE": 0.73, "range": "0.47 eV, 109% of their mean size (0.18 eV without RPBE)", "signs": "agree"}, "rates": {"about": "By transition-state theory, at kT/h over the highest in free energy of the top and the two sides, with no tunnelling, diffusion or count of equivalent paths. Where two fragments meet, a constant is per site, and is to be multiplied by both coverages. The adsorbate's atoms vibrate harmonically on a rigid slab, with imaginary modes and those under 50 cm⁻¹ raised to that, which understates the entropy of what is loosely bound.", "°C": [200, 300, 400], "forward": {"rev-vdW-DF2_zero_point_change_to_the_top_eV": -0.06, "rev-vdW-DF2_prefactor_over_the_top_at_300_°C_per_s": "3.2e+11", "log10_rate_constant_per_s": {"rev-vdW-DF2": [0.0, 2.0, 3.4], "r²SCAN+rVV10": [-0.8, 1.3, 2.8], "optB88-vdW": [-0.7, 1.4, 2.9], "RPBE": [-4.1, -1.4, 0.5], "range": [4.1, 3.4, 2.9], "range_without_RPBE": [0.8, 0.7, 0.6]}}, "backward": {"rev-vdW-DF2_zero_point_change_to_the_top_eV": 0.03, "rev-vdW-DF2_prefactor_over_the_top_at_300_°C_per_s": "1.7e+12", "log10_rate_constant_per_s": {"rev-vdW-DF2": [2.8, 4.4, 5.6], "r²SCAN+rVV10": [1.8, 3.6, 4.8], "optB88-vdW": [3.7, 5.2, 6.2], "RPBE": [3.5, 5.0, 6.0], "range": [1.9, 1.6, 1.4], "range_without_RPBE": [1.9, 1.6, 1.4]}}, "from_the_gas": {"about": "Of an ideal gas that is trapped at every collision, and then either leaves or takes this step, on 15 sites a nm².", "collisions_per_site_and_s_at_10_Pa": [15000.0, 14000.0, 13000.0], "log10_chance_per_collision": {"rev-vdW-DF2": [-8.5, -7.6, -7.0], "r²SCAN+rVV10": [-8.0, -7.2, -6.6], "optB88-vdW": [-9.3, -8.3, -7.5], "RPBE": [-17.0, -14.6, -12.9], "range": [9.0, 7.4, 6.3], "range_without_RPBE": [1.3, 1.1, 0.9]}}}, "in_rev-vdW-DF2": {"apart": {"N2*": "N to 1 Ir", "N*": "N to 4 Ir"}, "along_the_path": {"before": {"eV_against_the_top_on_the_structures_mesh": -0.88, "parting_N1–N2_Å": 1.28, "bonded": "N to 2 Ir (×2)"}, "top": {"eV_against_the_top_on_the_structures_mesh": 0.0, "parting_N1–N2_Å": 1.86, "bonded": "N to 2 Ir (×2)"}, "after": {"eV_against_the_top_on_the_structures_mesh": -0.81, "parting_N1–N2_Å": 2.93, "bonded": "N to 2 Ir (×2)"}}, "at_the_top": {"bonds_to_the_slab_Å": {"N1–Ir(s)": [1.91, 1.91], "N2–Ir(s)": [1.9, 1.91]}, "bader_charge_e": -1.1, "bader_charges_e": {"N1": -0.55, "N2": -0.55}, "work_function_eV": {"clean": 5.81, "with_it": 5.93}, "d_band_centre_of_the_bonded_atoms_when_clean_eV": -2.02, "largest_move_of_a_slab_atom_Å": 0.16, "wavenumbers_cm-1": "515i 265 478 509 532 550", "structure_Å": "N1 0.00 0.00 1.31; N2 0.00 1.86 1.31; Ir(s) -1.43 -0.47 0.14; Ir(s) 1.43 -0.47 0.14; Ir(s) -1.43 2.33 0.14; Ir(s) 1.43 2.33 0.14"}}, "notes": ["No barrier was sought between the gas and its adsorbed state."], "run_times": ["a search for a fragment's poses with the learned potential PET-MAD (82 atoms): 110 s on 16 vCPUs (AMD EPYC).", "a search for a step's saddles with the learned potential PET-MAD (82 atoms): 616 s on 16 vCPUs (Intel Xeon).", "rev-vdW-DF2 search for a saddle and its ends in our DFT code, with the learned potential PET-MAD choosing the steps (82 atoms): 362 s on 16 vCPUs (AMD EPYC).", "rev-vdW-DF2 relaxation of a slab in our DFT code (80 atoms): 58 s on 16 vCPUs (Intel Xeon).", "rev-vdW-DF2 single point on a slab in our DFT code, with a search for lower electronic states, 3 runs (80 to 82 atoms): 42 to 769 s each on 16 vCPUs (AMD EPYC, Intel Xeon).", "r²SCAN+rVV10 single point on a slab in our DFT code, with a search for lower electronic states, 2 runs (80 to 82 atoms): 184 to 196 s each on 16 vCPUs (AMD EPYC).", "optB88-vdW single point on a slab in our DFT code, with a search for lower electronic states, 2 runs (80 to 82 atoms): 99 to 180 s each on 16 vCPUs (Intel Xeon).", "RPBE single point on a slab in our DFT code, with a search for lower electronic states, 2 runs (80 to 82 atoms): 31 to 84 s each on 16 vCPUs (AMD EPYC, Intel Xeon).", "searches for saddles and their ends with a learned potential, and not DFT (82 atoms): 12 s on one shared H100.", "rev-vdW-DF2 force constants of an adsorbate by finite differences in our DFT code (82 atoms): 213 s on 16 vCPUs (AMD EPYC)."]}